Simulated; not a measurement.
{"formula": "BiZnO3", "space_group": "P-1", "property": "Bader charges", "method": {"name": "r²SCAN, with Bader's analysis of the density", "program": "our DFT code", "known_error": "In our tests on over 100 crystals, our DFT code's and VASP's mean charges of an element differed by 0.01 e in the median, and by about 0.3 e at most, in perchlorates, where our DFT code's match a calculation with all the electrons."}, "notes": ["Sites are numbered by element in the order of the structure's list, and are given only where an element's atoms differ by 0.05 e or more.", "A Bader charge is not an oxidation state: in a salt it's usually smaller, and in an alloy it also counts how the atoms share the space.", "Our own script averages the atoms' charges, and gives any maximum of the density on a bond between two like atoms of a non-metal or metalloid to those atoms.", "The values leave out spin–orbit coupling.", "The remaining notes are on the crystal's structure and ground state.", "The gap of an oxide of Zn, Cd, In or tetravalent Sn in r²SCAN is often half the real one."], "values": {"mean_charges_e": {"Bi": 2.23, "Zn": 1.36, "O": -1.2}, "charges_of_unlike_sites_e": {"Bi1": 2.5, "Bi2": 1.97, "O1": -1.2, "O2": -1.22, "O3": -1.16, "O4": -1.19, "O5": -1.17, "O6": -1.24}, "mean_basin_volumes_Å3": {"Bi": 15.4, "Zn": 9.2, "O": 12.5}}, "structure": {"cell": {"a": 5.495, "b": 5.685, "c": 7.997, "alpha": 91.88, "beta": 90.45, "gamma": 93.77}, "sites": [["Bi", "2i", 0.0096, 0.4442, 0.2133], ["Bi", "2i", 0.4919, 0.9465, 0.2765], ["Zn", "1a", 0, 0, 0], ["Zn", "1b", 0, 0, 0.5], ["Zn", "1e", 0.5, 0.5, 0], ["Zn", "1h", 0.5, 0.5, 0.5], ["O", "2i", 0.1114, 0.9082, 0.7275], ["O", "2i", 0.1657, 0.6957, 0.0391], ["O", "2i", 0.1938, 0.6559, 0.3975], ["O", "2i", 0.2814, 0.2384, 0.0989], ["O", "2i", 0.3395, 0.4503, 0.7558], ["O", "2i", 0.3434, 0.1665, 0.4741]], "relaxed_in": "r²SCAN", "starting_structure": "a calculated one from the Alexandria database"}, "ground_state": {"method": "r²SCAN", "program": "our DFT code", "energy_above_hull_meV_per_atom": 70, "magnetic_order": "none"}, "run_times": {"this_property": ["Our DFT code, r²SCAN single point with Bader charges (20 atoms, 150 k-points): 14 s on 16 vCPUs (AMD EPYC)."]}}